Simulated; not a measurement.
{"formula": "MoMnB2", "space_group": "Amm2", "property": "electric field gradients and quadrupole couplings", "method": {"name": "r²SCAN", "program": "dft", "known_error": "In our tests on 74 crystals, none a known magnet or with a U, 83 quadrupole couplings lay typically 10% from the measured ones, but small ones can be far off, and in four salts with nearly degenerate d orbitals Fe's Mössbauer splittings were mostly 1.6 to 3 times too large."}, "notes": ["The gradients are for atoms at rest. Vzz is the tensor's principal value of largest size. A coupling is the size of eQVzz/h, for the isotope's tabulated quadrupole moment Q (Stone, IAEA, INDC(NDS)-0833, 2021). A site's number counts its element's sites in the structure's order.", "The gradients are those of the magnetic state, whose order, uneven filling of the orbitals or slight distortion can give a site a gradient or an asymmetry that the structure's symmetry forbids. Where it makes a site's atoms differ, the largest is given. An NQR line leaves out the hyperfine field of that order, which would split it.", "The remaining notes are on the crystal's structure and ground state.", "r²SCAN can give a metal moments that are too large, or that the real one lacks, and can choose the wrong order."], "caution": "Some of these results are doubtful; see the notes after them.", "structure": {"cell": {"a": 3.019, "b": 3.123, "c": 8.115}, "sites": [["Mo", "2a", 0, 0, 0], ["Mn", "2b", 0.5, 0, 0.2873], ["B", "2a", 0, 0, 0.7113], ["B", "2b", 0.5, 0, 0.5855]], "relaxed_in": "r²SCAN", "starting_structure": "a calculated one, made by putting other elements into a structure from the Materials Project or the Crystallography Open Database and relaxing it with the learned potential PET-OMat"}, "values": {"sites": {"Mo": {"Vzz_1e21_V_per_m2": 3.78, "asymmetry": 0.27, "isotope": "95Mo", "quadrupole_coupling_size_MHz": 2.01, "highest_NQR_line_MHz": 0.595}, "Mn": {"Vzz_1e21_V_per_m2": -1.63, "asymmetry": 0.09, "isotope": "55Mn", "quadrupole_coupling_size_MHz": 13.0, "highest_NQR_line_MHz": 3.89}, "B1": {"Vzz_1e21_V_per_m2": -0.29, "asymmetry": 0.91, "Vzz_axis": "along c", "isotope": "11B", "quadrupole_coupling_size_MHz": 0.285, "highest_NQR_line_MHz": 0.161}, "B2": {"Vzz_1e21_V_per_m2": 0.36, "asymmetry": 0.27, "Vzz_axis": "along c", "isotope": "11B", "quadrupole_coupling_size_MHz": 0.349, "highest_NQR_line_MHz": 0.176}}}, "ground_state": {"method": "r²SCAN", "program": "dft", "energy_above_hull_meV_per_atom": 8, "magnetic_order": "antiferromagnetic"}, "notes_on_the_results": {"notes": ["By Löwdin's projections, B1's p orbital along the axis of Vzz holds 0.95 electrons, and the two across it 0.88 each on average; B2's p orbital along the axis of Vzz holds 0.90 electrons, and the two across it 0.89 each on average. These counts move charge from anions to cations, so they compare only between sites with like neighbours, and to about 0.03 electron. In our tests an imbalance of under 0.2 electron followed the gradient poorly.", "At Mo and Mn, a coarser mesh of k-points may change the gradient by up to a quarter, or by 0.04 × 10²¹ V/m² where it is small.", "Where the asymmetry is near 1, Vzz's sign and axis say little."]}, "run_times": {"this_property": ["r²SCAN single point with electric field gradients, 2 runs (8 atoms, spin-polarised): 62 s (2,520 k-points) and 2.3 min (5,082 k-points) on 16 vCPUs (AMD EPYC).", "r²SCAN single point (8 atoms, 1,152 k-points, spin-polarised): 46 s on 16 vCPUs (AMD EPYC).", "Together these used 65 vCPU-minutes."]}}